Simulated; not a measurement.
{"formula": "KCaZnBr5", "space_group": "C2/c", "property": "relaxed structure and formation energy", "method": {"name": "r²SCAN+rVV10", "program": "dft"}, "notes": ["A learned potential took the relaxation's first steps, and DFT finished it. No distortion of lower symmetry was looked for, except any that an order of spins or orbitals brings, so the crystal may be unstable against one.", "The hull is built from a list of measured and predicted phases of these elements, in the same method. Most of those were relaxed by a learned potential and then loosely by DFT, which in a few left the potential's cell as it was.", "A label such as Br1 counts that element's sites, in the structure's order.", "The formation energy is relative to bcc K, fcc Ca, hcp Zn and solid Br₂.", "Our list of phases has no other structure of this formula, so none was compared.", "The gap of a halide in r²SCAN+rVV10 is typically 25 to 35% too narrow, by our tests."], "values": {"formation_energy_eV_per_atom": -1.732, "energy_above_hull_meV_per_atom": 26, "cohesive_energy_eV_per_atom": 3.26, "band_gap_eV": 4.37, "gap_is_direct": true, "least_direct_gap_eV": 4.37, "density_g_per_cm3": 3.45, "volume_Å3_per_atom": 32.77, "magnetic_order": "none", "dimensions_of_bonding": 3, "is_polar": false, "nearest_neighbours_Å": {"Zn–Br": 2.4, "Ca–Br": 2.77, "K–Br": 3.18}, "neighbours": {"K": "9 Br (5 at 3.18 to 3.31 and 4 at 3.92 to 4.12 Å) and 1 Zn at 4.05 Å", "Ca": "6 Br (2 at 2.77, 2 at 2.92 and 2 at 2.95 Å) [CaBr₆ octahedron, angles 83 to 97°]", "Zn": "4 Br (2 at 2.40 and 2 at 2.43 Å) [ZnBr₄ tetrahedron, angles 103 to 114°]", "Br1": "2 Ca at 2.77 Å (130° apart) and 1 K at 3.18 Å", "Br2": "1 Zn at 2.40 Å, 1 Ca at 2.92 Å and 2 K at 3.26 and 3.92 Å", "Br3": "1 Zn at 2.43 Å, 1 Ca at 2.95 Å and 2 K at 3.31 and 4.12 Å"}, "lowest_mixture_of_other_formulas": [{"formula": "KCaBr3", "space_group": "Cmcm", "share_of_atoms": 0.625, "formation_energy_eV_per_atom": -2.205, "structure_is_from": "the Materials Project"}, {"formula": "ZnBr2", "space_group": "I4_1/acd", "share_of_atoms": 0.375, "formation_energy_eV_per_atom": -1.011, "structure_is_from": "the Materials Project"}], "energy_above_that_mixture_meV_per_atom": 26}, "structure": {"cell": {"a": 9.259, "b": 12.283, "c": 10.034, "beta": 113.21}, "sites": [["K", "4e", 0, 0.3539, 0.25], ["Ca", "4a", 0, 0, 0], ["Zn", "4e", 0, 0.6835, 0.25], ["Br", "4e", 0, 0.0947, 0.25], ["Br", "8f", 0.129, 0.2103, 0.6283], ["Br", "8f", 0.1765, 0.4304, 0.9439]], "relaxed_in": "r²SCAN+rVV10", "before_relaxation": {"source": "a calculated one from the Alexandria database", "space_group": "C2/c", "cell": {"a": 9.55, "b": 12.525, "c": 10.392, "beta": 114.12}, "sites": [["K", "4e", 0, 0.347, 0.25], ["Ca", "4a", 0, 0, 0], ["Zn", "4e", 0, 0.6832, 0.25], ["Br", "4e", 0, 0.088, 0.25], ["Br", "8f", 0.1211, 0.2111, 0.6261], ["Br", "8f", 0.178, 0.4347, 0.9338]]}}, "notes_on_the_results": {"notes": ["Through its 6 Br, Ca shares corners with 2 Ca (Ca–Br–Ca 130°) and 4 Zn. Through its 4 Br, Zn shares corners with 4 Ca. That count leaves out K.", "No moments survive from a start with parallel spins.", "The band gap is direct, at Γ."], "on_the_method": {"known_error": "On compounds with a large volume per atom in our tests, it missed measured formation enthalpies by 0.06 eV per atom and volumes by 1.7% on average. Its competing phases and elements may have used any of our builds. Put on one zero, their energies agreed within 0.13 meV per atom in nine of ten, but about one magnetic run in fifty ended in another state."}}, "run_times": {"relaxation_and_ground_state": ["The learned potential PET-MAD, first guess at the structure, which DFT may not use (16 atoms): 14 s on 4 vCPUs (AMD EPYC).", "r²SCAN+rVV10 single point, 2 runs (16 atoms): 13 s (84 k-points) and 18 s (3×3×3 k-mesh, spin-polarised) on 16 vCPUs (Intel Xeon).", "r²SCAN+rVV10 relaxation (16 atoms, 3×3×3 k-mesh, 5 steps): 7 s on 16 vCPUs (AMD EPYC).", "r²SCAN+rVV10 single point with band energies (16 atoms, 3×3×3 k-mesh, bands at 51 k-points): 12 s on 16 vCPUs (Intel Xeon).", "r²SCAN+rVV10 single point with band energies (16 atoms, 3×3×3 k-mesh, bands at 5 k-points): 20 s on 4 vCPUs (Intel Xeon).", "Together these used 16 vCPU-minutes."]}}